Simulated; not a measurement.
{"formula": "Cd3TeS2", "space_group": "Fdd2", "property": "point defect", "of": {"defect": "N on Te's site"}, "method": {"name": "HSE06 supercell at one k-point, with the atoms held where r²SCAN+rVV10 left them after a search in PBEsol, and corrected for its size", "program": "VASP 6.6.1, with our DFT code for the band gap and the permittivities, and pydefect 0.10.1 for the correction", "known_error": "Only two deep acceptors' levels were checked, which were 0.06 and 0.13 eV deeper than measured; it binds localised holes less deeply than our study in r²SCAN, by up to 2 eV in the widest gaps."}, "notes": ["Charges from +1 to −1 were calculated, in a supercell of 72 atoms whose images lie 12.1 Å apart. There, at one mean-value k-point, away from Γ, VASP relaxed ten defect structures with PBEsol, and then, with r²SCAN+rVV10, the best at each charge that the defect held. A relaxation stops, often at its first step in the second functional, once it is predicted to gain under 4 meV more in the first or 8 meV in the second, and that gain is counted. One that runs out of steps may have up to 50 meV left. The size correction (after Kumagai and Oba) uses a static permittivity of 9.8 to 9.9 by axis.", "Only the nearest neighbours are listed, so longer bonds may be left out.", "The remaining notes are on the crystal's structure and ground state.", "Without spin–orbit coupling, a narrow gap in r²SCAN+rVV10 of a compound of Sb, Te, Hg or Tl can be too wide as well as too narrow."], "values": {"host_band_gap_eV": 1.67, "stable_charges": [0, -1], "further_charges_may_be_stable": true, "transition_levels": [{"charges": "0/-1", "above_valence_band_eV": 0.14, "below_conduction_band_eV": 1.53}]}, "structure": {"cell": {"a": 8.579, "b": 25.74, "c": 12.114}, "sites": [["Cd", "16b", 0.0005, 0.2406, 0], ["Cd", "16b", 0.0184, 0.4186, 0.5164], ["Cd", "16b", 0.0182, 0.0783, 0.511], ["Te", "16b", 0.0017, 0.3295, 0.1331], ["S", "8a", 0, 0, 0.1355], ["S", "8a", 0, 0, 0.6361], ["S", "16b", 0.0006, 0.164, 0.1334]], "relaxed_in": "r²SCAN+rVV10", "starting_structure": "a calculated one from the Alexandria database"}, "ground_state": {"method": "r²SCAN+rVV10", "program": "our DFT code", "energy_above_hull_meV_per_atom": 23, "magnetic_order": "none"}, "notes_on_the_results": {"notes": ["VASP then ran HSE06 on two of the defect's structures and on the perfect cell, with the atoms held. Those are the states that were stable in r²SCAN or might become so, and the hybrid hasn't tested any other charge. The valence-band top is the perfect cell's highest level, moved by r²SCAN's step from its k-point to the true top, and the gap of 1.7 eV is HSE06's by our DFT code. These values leave out spin–orbit coupling, which narrows the ground state's gap by 0.10 eV.", "As the Fermi level rises through the gap, the defect's charge goes from 0 to −1. (0/−1) lies 0.14 eV above the valence-band top and 1.53 eV below the conduction-band bottom. No positive state was found to be stable in the gap (but no starting structure put a second hole into the first one's distortion).", "Counting from the valence-band top, the study from r²SCAN+rVV10's energies, in the same gap, has (0/−1) at 0.21 eV. That study's energy at a charge of 0 isn't plain r²SCAN's, whose self-interaction tends to spread a carrier. The trapped hole's energy is taken from its orbital, as calculated in the same structure without that carrier.", "At a charge of −1, it has 4 Cd at 2.19 Å, where Te had 4 Cd at 2.80 Å. At a charge of 0, with one unpaired electron and 66% of the atoms' spin on one N, it has 4 Cd at 2.24 to 2.26 Å, where Te had 4 Cd at 2.80 Å."]}, "run_times": {"this_property": ["Our DFT code, r²SCAN single point (24 atoms, 15 k-points): 34 s on 4 vCPUs (AMD EPYC).", "Our DFT code, r²SCAN single point (24 atoms, 75 k-points): 25 s on 16 vCPUs (AMD EPYC).", "Our DFT code, r²SCAN single point with band energies (24 atoms, 15 k-points, bands at 33 k-points): 31 s on 16 vCPUs (AMD EPYC).", "Our DFT code, r²SCAN single point with band energies (24 atoms, 15 k-points, bands at 4 k-points): 37 s on 4 vCPUs (AMD EPYC).", "Our DFT code, HSE06 single point (24 atoms, 32 k-points): 5.4 min on 32 vCPUs (AMD EPYC).", "Our DFT code, r²SCAN single point with band energies (24 atoms, 32 k-points, bands at 4 k-points): 42 s on 4 vCPUs (AMD EPYC).", "Our DFT code, r²SCAN DFPT Γ-point phonons, permittivity and Born charges with their ground state (24 atoms, 48 k-points, further k-points of its own for the field's response): 7.0 min on 16 vCPUs (AMD EPYC).", "pydefect, finite-size charge corrections, 13 runs: 2 to 3 s each on 4 vCPUs, summing to 28 s.", "Its runs, timed or not, include those on the perfect crystal, and the semilocal search for the defect's structures."]}}